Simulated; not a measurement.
{"formula": "Sc2SiSe", "space_group": "Cmcm", "property": "vacancy", "of": {"defect": "Se vacancy", "charge": 0}, "method": {"name": "r²SCAN supercell, relaxed in a fixed cell", "program": "dft", "known_error": "In 25 pure metals the vacancy's energy was 0.3 eV from the measured one on average and up to 1.1 eV off; no alloy or metallic compound was checked, and of magnetic compounds only two oxides, whose O vacancies were 0.3 and 0.9 eV too high."}, "notes": ["It is in a supercell of 72 atoms that repeats every 11.3 Å.", "In the compound the chemical potential of Se is at most its element's, and wherever it is lower, the vacancy costs less by as much."], "values": {"formation_energy_with_its_atom_put_in_its_element_eV": 4.37, "the_same_with_no_atom_moved_eV": 4.44, "element_as": "trigonal Se (space group P3_121)", "change_of_net_moment_muB": 0.0}, "structure": {"cell": {"a": 3.881, "b": 21.044, "c": 3.757}, "sites": [["Sc", "4c", 0, 0.0634, 0.25], ["Sc", "4c", 0, 0.3306, 0.25], ["Si", "4c", 0, 0.46, 0.25], ["Se", "4c", 0, 0.1918, 0.25]], "relaxed_in": "r²SCAN", "starting_structure": "a calculated one from the Alexandria database"}, "ground_state": {"method": "r²SCAN", "program": "dft", "energy_above_hull_meV_per_atom": 4, "magnetic_order": "none"}, "notes_on_the_results": {"notes": ["Relaxing moves the nearest atoms: 6 Sc by between 0.10 Å inwards and 0.02 Å outwards.", "A learned potential (PET-OMat) gave DFT its first guess, and found no other low minimum by pushing the atoms around this vacancy."]}, "run_times": {"this_property": ["The learned potential PET-OMat, relaxations of a supercell with a vacancy (71 atoms, 1 defect position): 40 s on 16 vCPUs (AMD EPYC).", "r²SCAN relaxation in a fixed cell, 2 runs (16 k-points, 4 steps): 42 s (72 atoms) and 54 s (71 atoms) on 16 vCPUs (AMD EPYC).", "r²SCAN single point, 4 runs (71 atoms): from 32 s (16 k-points) to 2.7 min (16 k-points, spin-polarised) on 16 vCPUs (AMD EPYC), summing to 7.4 min.", "r²SCAN single point (8 atoms, 1,125 k-points): 12 s on 16 vCPUs (AMD EPYC).", "r²SCAN single point (8 atoms, 144 k-points): 14 s on 4 vCPUs (Intel Xeon Platinum 8375C).", "Together these used 2.6 vCPU-hours.", "Its runs, timed or not, include those on the perfect crystal, but not any shared ones behind its element's energy."]}}